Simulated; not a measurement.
{"material": "amorphous SiO₂/largely crystalline HfO₂ with an oxide layer of Sc, at 3.6×10¹⁴ cations/cm²", "family": "thinner and thicker dipole layers between amorphous silica and largely crystalline hafnia", "design": {"dopant": "Sc", "codopant": null, "share": 50, "cations": 4}, "added_cations_1e14_per_cm2": {"Sc": 3.63}, "method": "Learned potentials made this structure. NEP89 quenched the two films, and PET-MAD relaxed them, and then, with every mass set to 25 u, melted the middle of the stack at 5000 K, held it at 3200 K for 4.5 ps, cooled it to 1400 K in 9 ps and then to 100 K, and relaxed it. r²SCAN at 500 eV (PAW, Γ point, dipole correction) then relaxed it for up to 12 steps, towards 0.12 eV/Å. Atoms tagged 0 stayed where the potentials put them, and those tagged 2 moved as one body. The undoped stacks' and crystalline oxides' values were calculated beforehand in the DFT code, with the same PAW files. A threshold shift is the vacuum step of a blank, which is the same stack with a layer of HfO₂, less this stack's. The blank's layer has as many cations as this one. What HSE06 adds to the blank is taken from a blank with eight. No cell was tested for whether bonds still join the silica to the hafnia.", "check_against_measurements": "At this dose the method failed its check. With La, Al and Y, mean shifts from the blank were 0.165 V off, where predicting no shift gives 0.166, though the three came out in the measured order. From the stack with no layer, which wasn't the check's zero, they were 0.05 V off. The measured values were interpolated or scaled from other doses, and the other elements and quantities are unchecked at this one. Measured with Sc alone, in other stacks: −0.05 V for a whole film of its oxide, with fixed charge taken out (Adachi et al., ECS Transactions 11(4), 157, 2007).", "limits": "There is no silicon channel, gate metal or fixed charge, and the layer was put at the interface by hand. The potentials have no explicit long-range electrostatics. PET-MAD's energies favour large dipoles more than r²SCAN's do, so it probably exaggerates differences between layers. The slab's free faces can set its gap. The melt's height is fixed by an assumed volume for each oxide, which the added thickness mostly repeats.", "note": "This is one small glass. Its step scatters from glass to glass by 0.6 to 1.2 V, depending on the layer, so only the mean of many is a prediction. A state's shares are as the DFT code divides it among the atoms, and another division would give other shares.", "zero_of_the_shifts": "The blank only adds HfO₂ to HfO₂, which should shift nothing, yet its vacuum step lies 0.21 ± 0.05 V from that of the stack with no layer, for an unknown cause. So the zero of these shifts is unsure by about that much, and those from the blank were mostly more negative than the measured ones. This layer's mean shift is negative from the blank and positive from the stack with no layer, so the calculation doesn't show which way it moves a threshold.", "threshold_shift_of_all_cells_V": {"mean": -0.007, "standard_error": 0.067, "cells": 128, "mean_from_the_stack_with_no_layer": 0.206}, "r2SCAN": {"vacuum_step_hafnia_less_silica_eV": -2.484, "slab_gap_eV": 3.694, "highest_filled_state_shares": {"O": 0.96, "Si": 0.03, "Hf": 0.0, "Sc": 0.01}, "lowest_empty_state_shares": {"O": 0.38, "Si": 0.0, "Hf": 0.61, "Sc": 0.01}, "threshold_shift_V": 0.952, "largest_force_left_eV_per_angstrom": 0.106, "dopants": {"Sc": {"effective_coordination_number": 4.94, "oxygen_bond_angstrom": 2.059, "share_of_its_oxygens_on_Si": 0.58, "share_of_its_oxygens_on_Hf": 0.74}}, "Si_O_Si_bridges": 40, "oxygens_on_one_Si": 16, "O_O_bonds": 0}, "structure_from_the_learned_potentials": {"cell_angstrom": [10.5, 10.5, 28.0], "elements": "O O O O O O Si O Si Si Si O O O O O Si Si Si O O O O O O Si Si Si O O O Si O O O O Si O O O O Si O O O O Si Si O O Si Si O O Si O O O O O Si Si Si Si O O O Si O O O Si O O Hf O O Hf Hf Hf O O O Hf O O O O Hf O O O Hf O O Hf O O O O Hf O Hf O O Hf O O O O O O Hf Hf Hf O Hf Hf O O O Hf Hf O Hf O O O Hf O Hf O O O O O O O O Hf Hf O O Hf O Sc O O O Sc Sc O O Sc", "tags": "0100011001001011101011011001110111101000011011110111000011000001101010102222111211211221221221212221112212222111221111111222111212112121212222111111111111", "positions_angstrom": [[2.609, 7.785, 8.495], [5.397, 3.69, 10.128], [5.663, 5.964, 8.712], [4.306, 8.141, 6.547], [8.296, 1.01, 6.383], [6.332, 6.817, 12.228], [9.806, 7.63, 13.459], [8.242, 5.737, 7.707], [5.286, 4.387, 8.646], [9.054, 3.884, 11.602], [10.488, 8.053, 6.661], [6.395, 3.799, 7.636], [3.466, 3.042, 11.777], [2.153, 3.563, 5.927], [4.442, 1.259, 10.004], [1.403, 9.84, 9.392], [3.508, 4.225, 12.862], [8.825, 5.439, 6.22], [1.285, 8.232, 9.294], [3.838, 4.085, 7.984], [6.866, 10.284, 13.557], [1.253, 5.326, 16.059], [0.274, 1.742, 6.217], [10.308, 4.482, 12.449], [2.137, 9.822, 12.618], [6.728, 1.001, 6.714], [0.624, 3.317, 6.461], [3.608, 9.569, 13.224], [7.674, 7.188, 9.926], [10.484, 0.354, 11.309], [6.477, 1.127, 8.342], [5.626, 0.311, 9.423], [3.3, 5.782, 12.364], [6.646, 10.39, 10.652], [5.666, 1.725, 12.194], [6.797, 8.0, 7.731], [0.664, 3.422, 9.594], [1.538, 8.068, 6.143], [9.853, 0.628, 8.411], [2.889, 5.972, 6.472], [6.051, 10.086, 6.29], [0.607, 10.397, 12.758], [1.301, 1.93, 9.714], [4.785, 4.361, 5.567], [4.761, 9.633, 12.109], [1.448, 4.601, 10.311], [4.77, 2.469, 11.012], [0.43, 0.57, 9.702], [9.567, 6.902, 5.923], [9.65, 3.217, 10.261], [6.072, 0.12, 12.162], [7.702, 6.59, 11.408], [9.976, 4.324, 5.891], [4.895, 9.647, 8.611], [7.15, 6.618, 8.524], [6.222, 2.207, 5.73], [3.943, 0.352, 14.196], [1.129, 7.582, 10.738], [7.487, 4.775, 5.458], [0.604, 3.731, 8.015], [3.409, 4.463, 6.45], [5.507, 8.925, 7.293], [6.265, 3.812, 6.016], [7.891, 3.436, 14.187], [0.668, 0.979, 13.998], [0.049, 7.833, 8.312], [8.16, 2.987, 12.642], [2.859, 7.511, 6.911], [8.014, 5.031, 11.173], [9.984, 9.557, 6.312], [0.506, 6.578, 13.67], [9.77, 0.587, 6.804], [8.749, 3.808, 20.528], [1.756, 9.059, 20.535], [7.0, 10.473, 21.014], [3.5, 1.413, 22.542], [10.488, 10.428, 18.936], [5.422, 1.282, 15.382], [2.935, 4.177, 16.054], [5.251, 2.56, 22.116], [0.112, 5.039, 18.946], [5.471, 1.583, 17.535], [3.505, 9.104, 22.494], [1.679, 9.503, 18.092], [2.317, 3.986, 13.95], [1.753, 6.337, 20.726], [7.002, 6.664, 22.538], [0.933, 0.179, 16.609], [7.001, 5.223, 21.012], [1.752, 3.81, 20.531], [7.778, 8.153, 17.057], [5.254, 3.806, 20.529], [3.501, 10.472, 21.017], [6.914, 4.436, 18.547], [8.751, 9.057, 20.532], [7.486, 9.191, 15.235], [0.003, 6.664, 22.54], [5.25, 1.086, 20.728], [7.002, 1.414, 22.538], [5.017, 7.99, 17.789], [0.502, 6.365, 17.54], [7.501, 4.97, 14.5], [8.75, 2.561, 22.113], [3.503, 3.855, 22.488], [2.248, 7.516, 17.456], [1.754, 7.808, 22.118], [1.752, 1.087, 20.727], [0.001, 1.415, 22.54], [3.503, 6.662, 22.538], [3.246, 9.762, 16.529], [3.74, 8.153, 14.038], [3.941, 5.874, 15.537], [0.002, 10.474, 21.016], [3.502, 5.223, 21.012], [8.906, 4.058, 18.388], [8.739, 10.442, 16.264], [5.312, 3.247, 18.542], [5.028, 6.41, 13.619], [7.05, 10.269, 18.911], [6.071, 7.464, 15.093], [1.282, 2.712, 16.024], [5.252, 7.809, 22.114], [1.752, 2.56, 22.116], [0.001, 9.105, 22.491], [5.198, 9.888, 18.181], [3.834, 2.406, 15.696], [9.382, 3.202, 14.877], [8.751, 1.084, 20.726], [3.895, 7.822, 16.226], [5.25, 9.058, 20.529], [10.058, 1.578, 16.001], [3.392, 10.387, 18.945], [5.252, 6.335, 20.723], [5.899, 10.001, 16.173], [6.999, 9.106, 22.488], [3.774, 4.198, 17.938], [7.002, 3.857, 22.49], [9.138, 5.502, 16.971], [10.499, 3.856, 22.487], [0.001, 5.224, 21.013], [8.752, 7.809, 22.117], [8.752, 6.336, 20.726], [10.359, 8.168, 17.945], [8.803, 9.484, 18.208], [6.934, 2.405, 14.97], [1.32, 5.95, 11.691], [4.952, 4.374, 13.561], [8.781, 7.606, 14.742], [8.951, 7.288, 12.145], [2.33, 0.965, 15.39], [7.643, 6.361, 15.928], [10.206, 9.19, 13.375], [9.212, 2.363, 17.609], [0.392, 4.507, 14.367]]}, "structure_after_r2SCAN": {"cell_angstrom": [10.5, 10.5, 28.0], "elements": "O O O O O O Si O Si Si Si O O O O O Si Si Si O O O O O O Si Si Si O O O Si O O O O Si O O O O Si O O O O Si Si O O Si Si O O Si O O O O O Si Si Si Si O O O Si O O O Si O O Hf O O Hf Hf Hf O O O Hf O O O O Hf O O O Hf O O Hf O O O O Hf O Hf O O Hf O O O O O O Hf Hf Hf O Hf Hf O O O Hf Hf O Hf O O O Hf O Hf O O O O O O O O Hf Hf O O Hf O Sc O O O Sc Sc O O Sc", "tags": "0100011001001011101011011001110111101000011011110111000011000001101010102222111211211221221221212221112212222111221111111222111212112121212222111111111111", "positions_angstrom": [[2.609, 7.785, 8.495], [5.367, 3.702, 10.13], [5.663, 5.964, 8.712], [4.306, 8.141, 6.547], [8.296, 1.01, 6.383], [6.238, 6.903, 12.187], [9.652, 7.673, 13.453], [8.242, 5.737, 7.707], [5.286, 4.387, 8.646], [8.899, 3.932, 11.549], [10.488, 8.053, 6.661], [6.395, 3.799, 7.636], [3.324, 3.109, 11.664], [2.153, 3.563, 5.927], [4.377, 1.296, 9.939], [1.418, 9.88, 9.375], [3.351, 4.309, 12.73], [8.825, 5.439, 6.22], [1.286, 8.269, 9.278], [3.838, 4.085, 7.984], [6.67, 10.354, 13.528], [1.133, 5.38, 16.014], [0.274, 1.742, 6.217], [10.099, 4.592, 12.426], [1.941, 9.84, 12.59], [6.728, 1.001, 6.714], [0.624, 3.317, 6.461], [3.436, 9.607, 13.129], [7.666, 7.238, 9.908], [10.343, 0.337, 11.239], [6.477, 1.127, 8.342], [5.581, 0.344, 9.401], [3.181, 5.876, 12.253], [6.561, 10.455, 10.666], [5.472, 1.762, 12.201], [6.797, 8.0, 7.731], [0.58, 3.448, 9.6], [1.538, 8.068, 6.143], [9.853, 0.628, 8.411], [2.889, 5.972, 6.472], [6.051, 10.086, 6.29], [0.418, 10.426, 12.705], [1.228, 1.967, 9.779], [4.785, 4.361, 5.567], [4.592, 9.668, 12.015], [1.318, 4.648, 10.338], [4.651, 2.507, 10.966], [0.404, 0.582, 9.688], [9.567, 6.902, 5.923], [9.545, 3.268, 10.229], [5.895, 0.166, 12.125], [7.599, 6.615, 11.374], [9.976, 4.324, 5.891], [4.895, 9.647, 8.611], [7.15, 6.618, 8.524], [6.222, 2.207, 5.73], [3.769, 0.387, 14.089], [1.09, 7.667, 10.738], [7.487, 4.775, 5.458], [0.604, 3.731, 8.015], [3.409, 4.463, 6.45], [5.507, 8.925, 7.293], [6.265, 3.812, 6.016], [7.718, 3.517, 14.115], [0.463, 1.046, 13.902], [0.049, 7.833, 8.312], [8.006, 3.026, 12.585], [2.859, 7.511, 6.911], [7.826, 5.046, 11.107], [9.984, 9.557, 6.312], [0.384, 6.671, 13.705], [9.77, 0.587, 6.804], [8.532, 4.057, 20.393], [1.539, 9.308, 20.4], [6.782, 10.721, 20.879], [3.282, 1.662, 22.407], [10.282, 10.62, 18.806], [5.253, 1.356, 15.23], [2.805, 4.262, 15.904], [5.034, 2.809, 21.981], [-0.12, 5.27, 18.827], [5.22, 1.692, 17.388], [3.288, 9.353, 22.358], [1.483, 9.64, 17.992], [2.136, 4.114, 13.803], [1.536, 6.586, 20.591], [6.785, 6.912, 22.403], [0.781, 0.266, 16.48], [6.784, 5.471, 20.877], [1.535, 4.058, 20.396], [7.609, 8.24, 17.005], [5.037, 4.055, 20.394], [3.284, 10.721, 20.882], [6.72, 4.539, 18.311], [8.534, 9.306, 20.397], [7.326, 9.268, 15.175], [-0.214, 6.912, 22.405], [5.033, 1.334, 20.593], [6.785, 1.663, 22.403], [4.827, 8.111, 17.71], [0.289, 6.523, 17.375], [7.283, 5.042, 14.432], [8.533, 2.809, 21.978], [3.286, 4.104, 22.352], [2.042, 7.661, 17.32], [1.536, 8.057, 21.983], [1.535, 1.336, 20.592], [-0.216, 1.664, 22.405], [3.286, 6.91, 22.403], [3.125, 9.877, 16.455], [3.578, 8.203, 13.949], [3.814, 5.964, 15.446], [-0.216, 10.723, 20.881], [3.285, 5.471, 20.877], [8.725, 4.204, 18.242], [8.576, 10.542, 16.186], [5.136, 3.331, 18.437], [4.881, 6.474, 13.531], [6.835, 10.468, 18.787], [5.899, 7.57, 15.024], [1.122, 2.793, 15.868], [5.035, 8.058, 21.979], [1.534, 2.809, 21.981], [-0.216, 9.354, 22.356], [4.974, 10.03, 18.052], [3.663, 2.492, 15.487], [9.204, 3.301, 14.813], [8.534, 1.333, 20.59], [3.724, 7.92, 16.136], [5.033, 9.306, 20.394], [9.893, 1.669, 15.911], [3.174, 10.582, 18.83], [5.035, 6.583, 20.588], [5.748, 10.104, 16.082], [6.782, 9.354, 22.353], [3.634, 4.272, 17.786], [6.784, 4.105, 22.355], [8.988, 5.594, 16.788], [10.282, 4.105, 22.352], [-0.216, 5.473, 20.878], [8.535, 8.058, 21.982], [8.535, 6.585, 20.591], [10.182, 8.319, 17.897], [8.6, 9.626, 18.123], [6.79, 2.474, 14.918], [1.156, 6.026, 11.679], [4.778, 4.434, 13.471], [8.59, 7.645, 14.696], [8.885, 7.23, 12.122], [2.159, 1.05, 15.246], [7.398, 6.431, 15.878], [9.985, 9.248, 13.337], [9.114, 2.506, 17.533], [0.225, 4.58, 14.329]]}, "run_times": ["melt and quench of 2 cells with the learned potential PET-MAD, 64 runs (154 atoms): 1,883 to 4,346 s each on 4 vCPUs (AMD EPYC, Intel Xeon).", "r²SCAN relaxation, 128 runs (154 atoms): 101 to 874 s each on 16 vCPUs (AMD EPYC, Intel Xeon).", "HSE06 single point, 4 runs (154 atoms): 328 to 434 s each on 16 vCPUs (AMD EPYC)."]}